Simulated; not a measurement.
{"formula": "Rb2BeMnS4", "space_group": "Fddd", "property": "Bader charges", "method": {"name": "r²SCAN+rVV10, with Bader's analysis of the density", "program": "our DFT code", "known_error": "In our tests on over 100 crystals, our DFT code's and VASP's mean charges of an element differed by 0.01 e in the median, and by about 0.3 e at most, in perchlorates, where our DFT code's match a calculation with all the electrons."}, "notes": ["A Bader charge is not an oxidation state: in a salt it's usually smaller, and in an alloy it also counts how the atoms share the space.", "Our own script averages the atoms' charges, and gives any maximum of the density on a bond between two like atoms of a non-metal or metalloid to those atoms.", "The remaining notes are on the crystal's structure and ground state.", "Without a U, the gap in r²SCAN+rVV10 of a compound with moments on an open d shell can be several times too narrow.", "r²SCAN+rVV10 can choose the wrong magnetic order, or give one to a crystal that really has none."], "structure": {"origin_choice": 2, "cell": {"a": 5.614, "b": 12.581, "c": 23.128}, "sites": [["Rb", "16g", 0.125, 0.125, 0.3023], ["Be", "8a", 0.125, 0.125, 0.125], ["Mn", "8b", 0.125, 0.125, 0.625], ["S", "32h", 0.1142, 0.2844, 0.4246]], "relaxed_in": "r²SCAN+rVV10", "starting_structure": "a calculated one from the Alexandria database"}, "values": {"mean_charges_e": {"Rb": 0.84, "Be": 1.67, "Mn": 1.22, "S": -1.14}, "mean_basin_volumes_Å3": {"Rb": 28.0, "Be": 1.9, "Mn": 11.1, "S": 33.8}}, "ground_state": {"method": "r²SCAN+rVV10", "program": "our DFT code", "energy_above_hull_meV_per_atom": 68, "magnetic_order": "antiferromagnetic"}, "run_times": {"this_property": ["Our DFT code, r²SCAN+rVV10 single point with Bader charges (32 atoms, 60 k-points, spin-polarised): 1.9 min on 16 vCPUs (Intel Xeon)."]}}